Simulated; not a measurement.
{"formula": "TlInSn2Br6", "space_group": "R3", "property": "Mössbauer parameters", "of": {"nucleus": "119Sn"}, "method": {"name": "r²SCAN+rVV10", "program": "dft", "known_error": "In our tests its isomer shifts missed 27 measured ones by 0.12 mm/s on average, and its splittings were typically a quarter off, and too large for tin(II)."}, "notes": ["The parameters are for atoms at rest. Velocities are for the γ ray of 23.87 keV. The splitting has the sign of eQVzz, for the excited level's tabulated quadrupole moment Q of −132 mb (Stone, IAEA, INDC(NDS)-0833, 2021). A site's number counts its element's sites in the structure's order.", "The isomer shift is against CaSnO₃ or SnO₂, from the density at the nucleus by a straight line that is fitted to the measured shifts of 27 sites. How well it ranks similar crystals hasn't been tested.", "Spin–orbit coupling is left out, which can move the gradients at and beside Tl, In and Sn. In our tests it moved some heavy elements' by next to nothing, and Bi's in Bi₂Se₃ by over half.", "The remaining notes are on the crystal's structure and ground state.", "Without spin–orbit coupling, the gap in r²SCAN+rVV10 of a halide of Tl or Pb is typically about 10% too narrow.", "With spin–orbit coupling a gap in r²SCAN+rVV10 is usually too narrow, so it needn't be nearer the real one than the gap without."], "caution": "The crystal's structure or ground state is in some doubt; see the notes after the results.", "structure": {"cell": {"a": 8.492, "c": 16.383}, "sites": [["Tl", "3a", 0, 0, 0], ["In", "3a", 0, 0, 0.497], ["Sn", "3a", 0, 0, 0.2474], ["Sn", "3a", 0, 0, 0.7446], ["Br", "9b", 0.0588, 0.4216, 0.5123], ["Br", "9b", 0.0673, 0.6476, 0.0179]], "relaxed_in": "r²SCAN+rVV10", "starting_structure": "a calculated one from the Alexandria database"}, "values": {"sites": {"Sn1": {"isomer_shift_mm_per_s": 3.79, "quadrupole_splitting_mm_per_s": 0.76, "Vzz_1e21_V_per_m2": -9.18, "asymmetry": 0, "Vzz_axis": "along c"}, "Sn2": {"isomer_shift_mm_per_s": 3.78, "quadrupole_splitting_mm_per_s": 0.75, "Vzz_1e21_V_per_m2": -8.99, "asymmetry": 0, "Vzz_axis": "along c"}}, "mean_isomer_shift_mm_per_s": 3.78}, "ground_state": {"method": "r²SCAN+rVV10", "program": "dft", "energy_above_hull_meV_per_atom": 51, "magnetic_order": "none"}, "notes_on_the_results": {"notes": ["By Löwdin's projections, Sn1's valence shell holds 1.88 s and 1.53 p electrons, of which the p orbital along the axis of Vzz holds 0.58 electrons, and the two across it 0.48 each on average; Sn2's valence shell holds 1.88 s and 1.53 p electrons, of which the p orbital along the axis of Vzz holds 0.58 electrons, and the two across it 0.48 each on average. These counts move charge from anions to cations, so they compare only between sites with like neighbours, and to about 0.03 electron. In our tests an imbalance of under 0.2 electron followed the gradient poorly. In a few test crystals an s electron was worth about +3.6 mm/s of shift, and a p electron −0.4.", "The remaining notes are on the crystal's structure and ground state.", "The crystal's relaxation moved far from the starting structure."]}, "run_times": {"this_property": ["r²SCAN+rVV10 single point with electric field gradients (10 atoms, 5×5×5 k-mesh): 28 s on 4 vCPUs (Intel Xeon).", "r²SCAN+rVV10 single point (10 atoms, 5×5×5 k-mesh): 59 s on 4 vCPUs (Intel Xeon).", "Together these used 5.8 vCPU-minutes."]}}